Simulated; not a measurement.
{"formula": "La3Co", "space_group": "Cmcm", "property": "plasma frequency and Fermi velocity", "method": {"name": "r²SCAN", "program": "The DFT code and BoltzTraP2 26.3.1", "known_error": "In our tests on 28 metals, its plasma frequencies missed the measured ones by 13% in the median and were mostly too high, most of all in the magnets Fe and FeSn, at 1.7 and 2.6 times the measured."}, "notes": ["BoltzTraP2 interpolated the bands from 396 irreducible k-points. The sums over the Fermi surface are at 300 K, without spin–orbit coupling. The plasma frequency is Drude's, unscreened. All electrons are taken to have one mean free path λ, which isn't calculated. Correlations that make electrons heavier are left out.", "These are the figures of the magnetic order that is given, and can change much with that order.", "The remaining notes are on the crystal's structure and ground state.", "r²SCAN puts the magnetic metals Cr, Fe and Co too low in energy beside many of their compounds, so one that has been made can seem unstable, most of all where that element is among its competing phases."], "caution": "The crystal's structure or ground state is in some doubt; see the notes after the results.", "structure": {"cell": {"a": 3.777, "b": 12.679, "c": 10.232}, "sites": [["La", "4c", 0, 0.1024, 0.25], ["La", "8f", 0, 0.3538, 0.0765], ["Co", "4c", 0, 0.7522, 0.25]], "relaxed_in": "r²SCAN", "starting_structure": "a calculated one from the Alexandria database"}, "values": {"plasma_frequency_eV": 2.73, "rms_fermi_velocity_1e5_m_per_s": 2.7, "resistivity_times_mean_free_path_1e-16_ohm_m2": 19.0, "lowest_plasma_frequency_eV": 2.39, "highest_plasma_frequency_eV": 3.14, "resistivity_times_mean_free_path_along_best_axis_1e-16_ohm_m2": 15.1, "resistivity_times_mean_free_path_along_worst_axis_1e-16_ohm_m2": 23.5, "spin_polarisation_of_current_percent": -1}, "ground_state": {"method": "r²SCAN", "program": "dft", "energy_above_hull_meV_per_atom": 78, "magnetic_order": "ferromagnetic", "kind_of_order_is_decided_in_this_method": false}, "notes_on_the_results": {"notes": ["The plasma frequency is 3.14 eV along a, 2.59 along b and 2.39 along c, with a root mean square of 2.73.", "The resistivity times λ is 15.1 × 10⁻¹⁶ Ω m² along a, 20.3 along b and 23.5 along c, with a harmonic mean of 19.0.", "The mean plasma frequency is 1.92 eV for the majority spin and 1.94 eV for the minority spin, which add in squares. In these sums the two spins have 0.62 and 0.57 states per eV and atom, with root-mean-square velocities of 2.64 and 2.77 × 10⁵ m/s. With one relaxation time, the current's spin polarisation is 1%, in favour of the minority spin.", "The remaining notes are on the crystal's structure and ground state.", "Another structure of this formula, one from the Materials Project in space group Pnma, lies 49 meV per atom below the crystal.", "The magnetic order is undecided, since the lowest states are too close to rank with confidence. DFT often gives a metal weak moments that the real one lacks, so this one's may not be real."]}, "run_times": {"this_property": ["r²SCAN single point with band energies, 5 runs (8 atoms, 432 k-points, spin-polarised): from 40 s (bands at 66 k-points) to 58 s (bands at 396 k-points) on 16 vCPUs (AMD EPYC), summing to 4.2 min.", "BoltzTraP2, band interpolation and Boltzmann transport, 3 runs (8 atoms): from 4 s (16 bands, 66 irreducible k-points) to 7 s (19 bands, 396 irreducible k-points) on 4 vCPUs (AMD EPYC), summing to 16 s.", "Together these used 68 vCPU-minutes."]}}